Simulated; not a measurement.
{"formula": "Li2O2", "space_group": "P4_2/mnm", "property": "phonon spectrum", "method": {"name": "harmonic phonons by finite displacements in r²SCAN", "program": "The DFT code for the forces and phonopy 4.13 for the interpolation, with our own scripts for the force constants and sums", "known_error": "In our tests of r²SCAN on insulators without moments, the highest optical frequency at Γ, without any longitudinal shift, was typically 1.3% from the measured one (91 crystals) and the entropy at 298 K 1.2% (62), with nine in ten within about 6 and 4%, but one soft polar mode was 30% too low."}, "notes": ["The force constants are from frozen waves at 10 distinct wavevectors, on a superlattice that is at least 13 Å across.", "The LO–TO splitting is from Born charges and ε∞ found by perturbation theory with r²SCAN.", "The sums over the modes are given whether or not the crystal survives to each temperature, and leave out anharmonicity and thermal expansion.", "An instability between the calculated wavevectors could be missed, as could a weak one to a uniform strain.", "The Debye temperature is that of a Debye spectrum with the same mean frequency, and can lie far from the usual one, which rests on the sound waves.", "The remaining notes are on the crystal's structure and ground state.", "The gap in r²SCAN is typically 20 to 30% too narrow, by our tests."], "caution": "Some of these results are doubtful; see the notes after them.", "structure": {"cell": {"a": 4.729, "c": 3.437}, "sites": [["Li", "4f", 0.2365, 0.2365, 0], ["O", "4g", 0.3871, 0.6129, 0]], "relaxed_in": "r²SCAN", "starting_structure": "a calculated one from the Alexandria database"}, "values": {"has_imaginary_modes": false, "highest_frequency_cm-1": 881, "optical_frequencies_at_gamma_cm-1": [124, 153, 153, 230, 276, 276, 308, 308, 310, 366, 438, 485, 554, 554, 564, 590, 590, 592, 627, 872, 876], "frequencies_at_zone_boundary_cm-1": {"A": [90, 90, 191, 191, 198, 198, 335, 335, 348, 348, 381, 381, 381, 381, 480, 480, 551, 551, 557, 557, 631, 631, 879, 879], "M": [92, 92, 153, 153, 166, 166, 208, 208, 220, 220, 351, 351, 437, 437, 554, 554, 576, 576, 590, 590, 617, 617, 876, 876], "R": [117, 117, 212, 212, 233, 233, 316, 316, 344, 344, 368, 368, 382, 382, 495, 495, 524, 524, 585, 585, 610, 610, 880, 880], "X": [127, 127, 150, 150, 178, 178, 185, 185, 267, 267, 345, 345, 411, 411, 516, 516, 575, 575, 592, 592, 655, 655, 874, 874], "Z": [196, 196, 203, 203, 261, 261, 269, 269, 339, 339, 369, 369, 374, 374, 528, 528, 533, 533, 552, 552, 603, 603, 881, 881]}, "dispersion_cm-1": {"(ζ, 0, 0)": {"ζ = 0": [0, 0, 0, 124, 153, 153, 230, 276, 301, 308, 310, 363, 366, 438, 485, 554, 564, 589, 589, 592, 627, 680, 872, 876], "ζ = 1/8*": [37, 46, 49, 130, 152, 155, 227, 268, 297, 300, 316, 362, 369, 437, 487, 551, 565, 588, 590, 592, 630, 678, 872, 875], "ζ = 1/4*": [73, 91, 94, 143, 149, 161, 217, 248, 283, 287, 326, 358, 379, 434, 493, 542, 568, 584, 590, 593, 637, 672, 873, 875], "ζ = 3/8*": [104, 130, 135, 142, 153, 171, 202, 217, 269, 275, 336, 353, 394, 425, 503, 530, 571, 579, 591, 593, 646, 664, 873, 874], "ζ = 1/2": [127, 127, 150, 150, 178, 178, 185, 185, 267, 267, 345, 345, 411, 411, 516, 516, 575, 575, 592, 592, 655, 655, 874, 874]}, "(ζ, ζ, 0)": {"ζ = 0": [0, 0, 0, 124, 153, 153, 230, 276, 301, 308, 310, 363, 366, 438, 485, 554, 564, 589, 589, 592, 627, 680, 872, 876], "ζ = 1/8*": [4, 53, 92, 132, 153, 155, 223, 264, 280, 299, 321, 364, 372, 437, 489, 554, 566, 586, 590, 593, 626, 676, 872, 876], "ζ = 1/4": [38, 99, 153, 154, 160, 160, 205, 224, 242, 278, 337, 359, 396, 436, 504, 554, 570, 582, 590, 593, 621, 665, 873, 876], "ζ = 3/8*": [74, 134, 139, 154, 164, 180, 182, 209, 220, 249, 347, 353, 424, 436, 531, 554, 574, 578, 590, 592, 617, 640, 875, 875], "ζ = 1/2": [92, 92, 153, 153, 166, 166, 208, 208, 220, 220, 351, 351, 437, 437, 554, 554, 576, 576, 590, 590, 617, 617, 876, 876]}, "(0, 0, ζ)": {"ζ = 0": [0, 0, 0, 124, 153, 153, 230, 276, 276, 308, 308, 310, 366, 438, 485, 554, 554, 589, 589, 592, 627, 727, 872, 876], "ζ = 1/8*": [52, 52, 103, 139, 182, 182, 256, 279, 279, 303, 303, 308, 365, 432, 489, 552, 552, 584, 584, 585, 620, 716, 874, 877], "ζ = 1/4*": [105, 105, 177, 199, 227, 227, 288, 288, 298, 298, 302, 310, 364, 414, 500, 550, 550, 568, 569, 569, 602, 687, 877, 879], "ζ = 3/8*": [155, 155, 221, 229, 229, 275, 275, 282, 289, 342, 342, 350, 366, 392, 515, 541, 541, 550, 553, 553, 587, 645, 880, 881], "ζ = 1/2": [196, 196, 203, 203, 261, 261, 269, 269, 339, 339, 369, 369, 374, 374, 528, 528, 533, 533, 552, 552, 603, 603, 881, 881]}}, "density_of_states": {"bin_width_cm-1": 50, "percent_of_modes": [0, 2, 7, 9, 9, 8, 10, 10, 3, 3, 8, 14, 6, 2, 0, 0, 0, 8]}, "mean_frequency_cm-1": 414, "mean_frequency_by_element_cm-1": {"Li": 442, "O": 386}, "debye_temperature_of_the_mean_frequency_K": 794, "widest_gap_cm-1": 145, "branch_groups": [{"branches": 14, "range_cm-1": [0, 438], "kinetic_energy_percent": {"O": 63, "Li": 37}}, {"branches": 8, "range_cm-1": [480, 727], "kinetic_energy_percent": {"Li": 84, "O": 16}}, {"branches": 2, "range_cm-1": [872, 881], "kinetic_energy_percent": {"O": 98}}], "zero_point_energy_meV_per_atom": 77.0, "vibrational_free_energy_meV_per_atom": {"50 K": 77, "100 K": 76, "200 K": 69, "298 K": 56, "600 K": -18, "1000 K": -170}, "vibrational_entropy_J_per_K_mol_atoms": {"50 K": 0.6, "100 K": 3.1, "200 K": 9.7, "298 K": 16.0, "600 K": 30.3, "1000 K": 42.3}, "isochoric_heat_capacity_J_per_K_mol_atoms": {"50 K": 1.7, "100 K": 6.0, "200 K": 13.4, "298 K": 17.8, "600 K": 22.6, "1000 K": 24.0}, "isochoric_specific_heat_at_298_K_J_per_g_K": 1.55, "mean_on_site_force_constant_N_per_m": {"Li": 91, "O": 200}, "rms_displacement_along_one_axis_at_298_K_Å": null, "rms_displacement_along_one_axis_at_0_K_Å": null, "rms_displacement_by_axis_at_298_K_Å": null}, "measured": ["Measured on Li2O2 (P63/mmc): heat capacity 16.88 cal/(mol K) (298 K).", "Measured on Li2O2 (P63/mmc): heat capacity 70.6 J/(mol K) (298 K).", "Measured on Li2O2 (P63/mmc): highest zone-centre phonon 790 cm⁻¹ (powder, Raman).", "Measured on Li2O2 (P63/mmc): standard entropy 56.48 J/(mol K) (298 K).", "Measured on Li2O2 (P63/mmc): standard entropy 13.5 cal/(mol K), or 14.1 J/(K·mol of atoms) (298 K).", "Measured on Li2O2 (hexagonal, P63/mmc): standard entropy 58.2 J/(mol K) (298 K)."], "ground_state": {"method": "r²SCAN", "program": "dft", "energy_above_hull_meV_per_atom": 46, "magnetic_order": "none"}, "notes_on_the_results": {"notes": ["No mode is imaginary at the wavevectors that were calculated. Between them the interpolation dips to 6i cm⁻¹ in a few modes, which is probably its own error.", "The optical frequencies at Γ are without the shift of the longitudinal modes, which takes none above the highest.", "The zone's boundary is listed only where a wave doubles the cell. The softest mode there has 64% of its kinetic energy on O and 36% on Li, and moves the atoms mostly perpendicular to c. Li moves furthest.", "The displacements are unsettled and may be far off, and the sums at 50 to 200 K are less sure than the rest, since they rest on the longest waves, which the interpolation makes too soft.", "The dispersion's lines are in the reciprocal axes of the conventional cell, and run from Γ up to the wave that doubles the primitive cell. A point with * is interpolated, which is least sure for the lowest branches, and can make a real mode imaginary. At ζ = 0 the longitudinal modes have their shift for that direction. Here the interpolation may well make the lowest modes too soft.", "The remaining notes are on the crystal's structure and ground state.", "The crystal lies 46 meV per atom above another structure of this formula, one from the Materials Project in space group P6_3/mmc."]}, "run_times": {"this_property": ["r²SCAN single point, 18 runs: from 5 s (8 atoms, 128 k-points) to 16 s (16 atoms, 64 k-points) on 4 vCPUs (Intel Xeon), summing to 3.5 min.", "r²SCAN single point, 20 runs (32 atoms, 32 k-points): 5 to 15 s each on 16 vCPUs, summing to 2.9 min.", "r²SCAN DFPT permittivity and Born charges with their ground state (8 atoms, 175 k-points, further k-points of its own for the field's response): 10 s on 4 vCPUs (Intel Xeon).", "phonopy, phonon spectrum and thermal properties from given force constants (8 atoms): 2 s on 4 vCPUs (Intel Xeon).", "phonopy, phonon density of states from given force constants (8 atoms): 1 s on 4 vCPUs (Intel Xeon).", "phonopy, phonon dispersion from given force constants (8 atoms): 1 s on 4 vCPUs (Intel Xeon).", "Together these used 61 vCPU-minutes."]}}